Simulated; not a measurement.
{"formula": "RbMnCrSe3", "space_group": "P2_1/m", "property": "refractive index and optical absorption", "method": {"name": "r²SCAN+rVV10 by independent particles, moved to HSE06's gap, without excitons, local fields, phonons or spin–orbit coupling", "program": "dft", "known_error": "We have no test on magnets, and in our tests on 54 other crystals with direct gaps over 1.2 eV, it missed the refractive index measured below the gap by 3% on average."}, "notes": ["In a magnet one shift for all transitions is crude, and those within an ion's own shell, which colour many such crystals, are missing.", "HSE06 can open a false gap in a magnetic chalcogenide, pnictide or intermetallic compound of V, Cr, Fe, Co or Ni that is really a metal, or make a real gap far too wide: in one of our tests three times the measured one.", "The onsets share the error of HSE06's gap. In our tests on 44 magnetic insulators of 3d metals, HSE06 missed the measured gap, mostly an edge of absorption, by 0.7 eV on average, and was usually too wide.", "The remaining notes are on the crystal's structure and ground state.", "Without a U, the gap in r²SCAN+rVV10 of a compound with moments on an open d shell can be several times too narrow.", "r²SCAN+rVV10 can choose the wrong magnetic order, or give one to a crystal that really has none."], "caution": "Some of these results are doubtful; see the notes after them.", "values": {"refractive_index_at_long_wavelengths": 2.56, "electronic_permittivity": 6.55, "refractive_index_at_589_nm": 2.98, "refractive_index_at_589_nm_by_polarisation": {"at 23° from a": 2.58, "along b": 3.07, "at 46° from c": 3.24}, "birefringence_at_long_wavelengths": 0.331, "birefringence_at_589_nm": 0.656, "abbe_number": null, "onset_of_direct_absorption_at_1_per_μm_eV": 2.2, "onset_above_band_gap_eV": 0.28, "onset_of_direct_absorption_at_10_per_μm_eV": 2.53, "direct_absorption_at_589_nm_per_μm": 0.33, "efficiency_of_an_ideal_solar_cell_0.5_μm_thick_by_direct_absorption_percent": 16.9}, "structure": {"cell": {"a": 8.621, "b": 3.87, "c": 9.817, "beta": 113.29}, "sites": [["Rb", "2e", 0.2345, 0.25, 0.2526], ["Mn", "2e", 0.0788, 0.25, 0.6129], ["Cr", "2e", 0.6733, 0.25, 0.1406], ["Se", "2e", 0.1295, 0.25, 0.8732], ["Se", "2e", 0.5229, 0.25, 0.8651], ["Se", "2e", 0.77, 0.25, 0.4412]], "relaxed_in": "r²SCAN+rVV10", "starting_structure": "a calculated one from the Alexandria database"}, "ground_state": {"method": "r²SCAN+rVV10", "program": "dft", "energy_above_hull_meV_per_atom": 31, "magnetic_order": "antiferromagnetic"}, "notes_on_the_results": {"notes": ["Every transition is moved up by 0.71 eV, which makes the least direct gap 1.94 eV, as in HSE06. The band gap in HSE06 is 1.91 eV, and without phonons nothing is absorbed between the two.", "The transition across r²SCAN+rVV10's least direct gap is forbidden or nearly so: its Kane energy 2|p|²/m is under 0.01 eV. The first transition at that point whose mean Kane energy is 1 eV or more lies 1.21 eV higher.", "Some polarisation reaches 1 per μm at 2.17 eV, and at 2.35 eV all of them do, a spread of 0.17 eV. The first polarisation lies nearly perpendicular to the ab plane and the last along b, 90° apart.", "Up to 9 eV, the mean ε₂, smoothed by 0.1 eV, has peaks of 5.7 at 3.3 eV, 7.5 at 4.3 eV and 5.4 at 5.3 eV.", "Light of 589 nm lies above the direct gap, so the index there is the real part of a complex one, which we haven't tested and which can change fast with the wavelength. The mean index rises by 0.6597 from 656 to 486 nm, for an Abbe number of 3.0, which doesn't count, since the crystal absorbs at or near those wavelengths.", "Sunlight (AM1.5G) offers 16.6 mA/cm² above the band gap of 1.91 eV, of which a film 500 nm thick on a mirror, with no reflection at its front, absorbs 11.5. With only the radiative loss of a perfect absorber with that gap, a film's efficiency would be 16.9%."]}, "run_times": {"this_property": ["HSE06 single point with band energies (24 atoms, 18 k-points, bands at 8 k-points, spin-polarised): 62 s on 32 vCPUs (Intel Xeon).", "r²SCAN+rVV10 single point with independent-particle optics (24 atoms, 60 k-points, 30-point k-mesh for the optics, 322 bands, k·p interpolation between the k-points, spin-polarised): 4.0 min on 16 vCPUs (Intel Xeon).", "r²SCAN+rVV10 single point with independent-particle optics (24 atoms, 60 k-points, 1 k-point for the optics, 76 empty bands, spin-polarised): 3.0 min on 16 vCPUs (Intel Xeon).", "Together these used 2.4 vCPU-hours."]}}